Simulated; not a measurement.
{"formula": "VF3", "space_group": "C2/c", "property": "effective masses", "method": {"name": "r²SCAN+U without spin–orbit coupling or phonons, as the bare bands' conductivity masses, averaged over each edge's carriers at 300 K", "program": "The DFT code and BoltzTraP2 26.3.1"}, "notes": ["A carrier's mass is the harmonic mean over directions.", "The distance to the next band is the least at one k-point, among the states within 0.1 eV of the edge.", "A density-of-states mass is that of one band with both spins which would hold as many carriers.", "The moments are held in their order, which a real crystal may have lost at 300 K. Another order, even of nearly the same energy, can halve or double a heavy mass.", "These masses can depend strongly on the U, and with the same U two codes differed by a quarter in one of our tests. Real carriers in such a crystal may hop as small polarons, which are left out.", "Coordinates of k are in the reciprocal axes of the conventional cell.", "The remaining notes are on the crystal's structure and ground state.", "The crystal's structure is within 0.1 Å of space group R-3c.", "In our tests on five chlorides and bromides, the gap in r²SCAN with a U was up to 1.5 eV too narrow. We have tested no fluoride, whose gap may be several eV too narrow.", "r²SCAN+U can choose the wrong magnetic order, or give one to a crystal that really has none."], "caution": "Some of these results are doubtful; see the notes after them.", "values": {"electron_mass_mₑ": 8.8, "electron_masses_by_direction_mₑ": {"at 6° from the normal to the bc plane": 3.9, "along b": 22, "at 6° from c": 25}, "electron_density_of_states_mass_mₑ": 11, "effective_density_of_conduction_states_at_300_K_per_cm3": 9.5e+20, "conduction_bottom_at": "near k = (0.15, 0.27, −0.15)", "distance_to_the_next_conduction_band_of_its_spin_eV": 0.19, "distance_to_the_conduction_bottom_of_the_other_spin_eV": 1.21, "hole_mass_mₑ": 7.8, "hole_masses_by_direction_mₑ": {"along b": 7.0, "at 13° from [10−1]": 7.1, "at 19° from [101]": 9.7}, "hole_density_of_states_mass_mₑ": 6.3, "effective_density_of_valence_states_at_300_K_per_cm3": 4e+20, "valence_top_at": "Γ", "distance_to_the_next_valence_band_of_its_spin_eV": 0.16, "distance_to_the_valence_top_of_the_other_spin_eV": "over 3"}, "structure": {"cell": {"a": 8.758, "b": 5.115, "c": 5.327, "beta": 122.7}, "sites": [["V", "4c", 0.25, 0.25, 0], ["F", "4e", 0, 0.636, 0.25], ["F", "8f", 0.1936, 0.0658, 0.2527]], "relaxed_in": "r²SCAN+U (U = 1 eV on V)", "starting_structure": "a calculated one from the Materials Project"}, "ground_state": {"method": "r²SCAN+U", "program": "dft", "energy_above_hull_meV_per_atom": 0, "magnetic_order": "ferromagnetic"}, "notes_on_the_results": {"notes": ["The conduction band comes within 0.02 eV of its bottom at Γ too.", "Holes, whose edge lies at Γ: 7.05 mₑ along b, 7.07 at 13° from [10−1] and 9.71 at 19° from [101], with a harmonic mean of 7.77. Their density-of-states mass, that of one band with both spins which would hold as many carriers as all their valleys do, is 6.28 mₑ. At the edge's own wavevector, the next band of its spin lies 0.38 eV lower. Among the states within 0.1 eV of the edge, that vertical distance falls to about 0.16 eV. The other spin's edge lies about 3.79 eV lower.", "The gap of these bands, 1.27 eV, is well under HSE06's, 2.90, but HSE06 can overstate the gaps of such compounds, so either may be the nearer."], "on_the_method": {"known_error": "We have no test on magnets or on bands as narrow as its electrons' and holes', whose masses depend strongly on the functional and the U, and whose real carriers often hop as small polarons."}}, "run_times": {"this_property": ["r²SCAN+U single point with band energies, 6 runs (8 atoms, 384 k-points, spin-polarised): from 9 s (bands at 2 k-points) to 16 s (bands at 294 k-points) on 16 vCPUs (AMD EPYC), summing to 70 s.", "BoltzTraP2, band interpolation and Boltzmann transport (8 atoms, 6 bands, 479 irreducible k-points): 10 s on 4 vCPUs (AMD EPYC).", "Together these used 19 vCPU-minutes."]}}